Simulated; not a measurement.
{"formula": "CoSb2O3Br2", "space_group": "P-1", "property": "electronic permittivity and Born charges", "method": {"name": "HSE06 perturbation theory, with the ions held, on the structure from r²SCAN+U+rVV10 (U = 2.3 eV on Co), in its magnetic order", "program": "dft", "known_error": "In our tests of HSE06 on 15 magnetic insulators, beside four in which it gave no value or didn't finish, the electronic permittivity was typically 6% from the measured one, and no crystal's mean error was much over 10%, except in two compounds of Eu, whose values were 20 and 51% too high, but no tested crystal was made of layers or chains."}, "notes": ["The indices and the reflectance, at normal incidence, hold well below the gap and above the vibrations, and the polarisability is by Clausius and Mossotti's relation. A single permittivity is a mean over directions, and the single index and the reflectance follow from the mean electronic permittivity. The principal indices are listed lowest first, and the birefringence is their spread.", "Tensors have x along a and y in the plane of a and b, and a Born tensor is that of the atom at its site's listed position, with a row for each direction of the field. An element's sites are numbered in the structure's order.", "The structure's stability wasn't tested in HSE06.", "The values leave out spin–orbit coupling.", "The remaining notes are on the crystal's structure and ground state.", "In our tests on oxides, the gap in r²SCAN with a U missed measured ones by 0.5 eV on average, and was about as often too wide as too narrow.", "r²SCAN+U+rVV10 can choose the wrong magnetic order, or give one to a crystal that really has none."], "caution": "Some of these results are doubtful; see the notes after them.", "structure": {"cell": {"a": 5.28, "b": 8.001, "c": 7.845, "alpha": 88.71, "beta": 80.69, "gamma": 82.48}, "sites": [["Co", "2i", 0.0225, 0.288, 0.4846], ["Sb", "2i", 0.3988, 0.9735, 0.7002], ["Sb", "2i", 0.4284, 0.5273, 0.7086], ["O", "2i", 0.2653, 0.471, 0.4866], ["O", "2i", 0.2767, 0.7589, 0.6386], ["O", "2i", 0.2847, 0.0837, 0.4834], ["Br", "2i", 0.1519, 0.7809, 0.2055], ["Br", "2i", 0.2485, 0.297, 0.1309]], "relaxed_in": "r²SCAN+U+rVV10 (U = 2.3 eV on Co)", "starting_structure": "a calculated one from the Materials Project"}, "values": {"electronic_permittivity": 4.46, "refractive_index": 2.11, "principal_refractive_indices": [1.991, 2.103, 2.238], "birefringence": 0.246, "reflectance_below_the_gap": 0.128, "electronic_polarisability_Å3_per_formula_unit": 20.7, "electronic_permittivity_tensor": [[4.72, -0.3, 0.18], [-0.3, 4.66, 0], [0.18, 0, 4.02]], "born_charges_e": [{"site": "Co", "mean": 2.29, "tensor": [[2.86, -0.19, -0.21], [-0.1, 2.19, -0.11], [-0.14, -0.09, 1.81]]}, {"site": "Sb1", "mean": 3.52, "tensor": [[3.25, -0.03, 0.04], [-0.11, 4.28, -0.3], [0.03, -0.13, 3.04]]}, {"site": "Sb2", "mean": 3.64, "tensor": [[3.48, -0.41, 1.2], [-0.22, 3.92, 0.36], [0.62, 0.07, 3.52]]}, {"site": "O1", "mean": -2.17, "tensor": [[-2.3, -0.24, -0.48], [-0.25, -1.63, -0.85], [-0.03, -0.05, -2.57]]}, {"site": "O2", "mean": -2.31, "tensor": [[-2.08, -0.26, -0.74], [-0.42, -3.79, 0.04], [-0.29, 0.11, -1.06]]}, {"site": "O3", "mean": -2.0, "tensor": [[-1.77, 0.7, 0.41], [0.71, -1.84, 0.73], [0.23, 0.07, -2.37]]}, {"site": "Br1", "mean": -1.52, "tensor": [[-1.85, 0.47, 0.1], [0.48, -1.57, 0.1], [0.09, 0.1, -1.13]]}, {"site": "Br2", "mean": -1.46, "tensor": [[-1.59, -0.04, -0.32], [-0.08, -1.54, 0.02], [-0.51, -0.08, -1.25]]}]}, "ground_state": {"method": "r²SCAN+U+rVV10", "program": "dft", "energy_above_hull_meV_per_atom": 0, "magnetic_order": "antiferromagnetic"}, "notes_on_the_results": {"notes": ["Those differ slightly, which adds to the error of any difference between the runs, and can by itself fail a check.", "The field's k-mesh was a little too coarse. So HSE06's response is corrected by half of the change that PBEsol+U shows from that mesh to a converged one, since HSE06's electronic permittivity changed by about that share in our tests. Uncorrected, the mean electronic permittivity is 4.40.", "Light that passes straight through the layers has indices of 2.094 and 2.232, which differ by 0.138."]}, "run_times": {"this_property": ["HSE06 single point (32 atoms, 8 k-points, spin-polarised): 17 min on 16 vCPUs (AMD EPYC).", "HSE06 DFPT permittivity and Born charges with their ground state (32 atoms, 8 k-points, spin-polarised): 1.9 h on 32 vCPUs (AMD EPYC).", "PBEsol+U single point, 3 runs (32 atoms, spin-polarised): from 11 s (18 k-points) to 31 s (72 k-points) on 16 vCPUs (AMD EPYC), summing to 57 s.", "PBEsol+U search for the lowest filling of the orbitals (32 atoms, 6 k-points, spin-polarised, light settings): 90 s on 4 vCPUs (AMD EPYC).", "PBEsol+U single point with band energies, 3 runs (32 atoms, 72 k-points, spin-polarised): from 51 s (bands at 22 k-points) to 72 s (bands at 71 k-points) on 16 vCPUs (AMD EPYC), summing to 3.0 min.", "PBEsol+U DFPT permittivity and Born charges with their ground state (32 atoms, 8 k-points, spin-polarised): 6.8 min on 16 vCPUs (AMD EPYC).", "PBEsol+U DFPT permittivity and Born charges with their ground state (32 atoms, 30 k-points, further k-points of its own for the field's response, spin-polarised): 5.5 min on 16 vCPUs (AMD EPYC).", "Together these used 71 vCPU-hours."]}}